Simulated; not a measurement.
{"formula": "Ba6Ru3O12Cl2", "space_group": "P-3m1", "property": "Mössbauer parameters", "of": {"nucleus": "99Ru"}, "method": {"name": "r²SCAN", "program": "dft", "known_error": "In our tests its isomer shifts missed 11 measured ones by 0.06 mm/s on average, of a range of 1.9."}, "notes": ["The parameters are for atoms at rest. Velocities are for the γ ray of 89.4 keV. The coupling is eQVzz, for the excited level's tabulated quadrupole moment Q of +231 mb (Stone, IAEA, INDC(NDS)-0833, 2021). A site's number counts its element's sites in the structure's order.", "The hyperfine field rests on the calculated magnetic order, leaves out its orbital and dipolar parts, which can be as large, and isn't given as a value. In our tests on two oxides, with parallel spins, it was 0.9 and 2.9 times the measured one.", "The isomer shift is against Ru metal, from the density at the nucleus by a straight line that is fitted to the measured shifts of 11 sites. Four of those are complex ions, which we calculated in salts of our own choice. We haven't compared this nucleus's calculated couplings with measured ones.", "The gradients are those of the magnetic state, whose order, uneven filling of the orbitals or slight distortion can give a site a gradient or an asymmetry that the structure's symmetry forbids.", "The gradient at Ru depends on how its open d shell is filled, which spin–orbit coupling, left out here, can change. In our tests on four salts of Fe with nearly degenerate d orbitals, the splittings were mostly 1.6 to 3 times too large.", "A range runs over a site's atoms, which the magnetic state makes differ.", "The remaining notes are on the crystal's structure and ground state.", "r²SCAN can choose the wrong magnetic order, or give one to a crystal that really has none."], "caution": "The crystal's structure or ground state is in some doubt; see the notes after the results.", "structure": {"cell": {"a": 5.855, "c": 14.92}, "sites": [["Ba", "2d", "1/3", "2/3", 0.0781], ["Ba", "2d", "1/3", "2/3", 0.3612], ["Ba", "2d", "1/3", "2/3", 0.7874], ["Ru", "1a", 0, 0, 0], ["Ru", "2c", 0, 0, 0.1751], ["O", "6i", 0.1551, 0.8449, 0.9191], ["O", "6i", 0.1599, 0.8401, 0.238], ["Cl", "2d", "1/3", "2/3", 0.577]], "relaxed_in": "r²SCAN", "starting_structure": "a measured one from the Crystallography Open Database"}, "values": {"sites": {"Ru1": {"isomer_shift_mm_per_s": -0.1, "quadrupole_coupling_mm_per_s": -1.06, "Vzz_1e21_V_per_m2": -13.6, "asymmetry": 0.03, "Vzz_axis": "along c", "contact_hyperfine_field_T": null}, "Ru2": {"isomer_shift_mm_per_s": {"from": -0.02, "to": 0.04}, "quadrupole_coupling_mm_per_s": {"from": -0.44, "to": -0.19}, "Vzz_1e21_V_per_m2": {"from": -5.73, "to": -2.47}, "asymmetry": 0.04, "Vzz_axis": "along c", "contact_hyperfine_field_T": null}}, "mean_isomer_shift_mm_per_s": -0.03}, "ground_state": {"method": "r²SCAN", "program": "dft", "energy_above_hull_meV_per_atom": 11, "magnetic_order": "antiferromagnetic"}, "notes_on_the_results": {"notes": ["At Ru1 the calculation gives a contact hyperfine field of size 36.4 T.", "At Ru2 the calculation gives a contact hyperfine field of size 44.4 T.", "By Löwdin's projections, Ru1's d orbitals hold 6.19 electrons, and dxy + dx²−y² − (dxz + dyz)/2 − dz² is −0.30, with z along the axis of Vzz; Ru2's d orbitals hold 6.11 electrons, and dxy + dx²−y² − (dxz + dyz)/2 − dz² is −0.16, with z along the axis of Vzz. These counts move charge from anions to cations, so they compare only between sites with like neighbours, and to about 0.03 electron. A positive imbalance makes Vzz more positive, but uneven p orbitals, which aren't counted, often outweigh it.", "The remaining notes are on the crystal's structure and ground state.", "In its magnetic order, a distortion shifts atoms by up to 0.04 Å, which is averaged out in the structure that is given.", "Without a U, the gap in r²SCAN of a compound with moments on an open d shell can be several times too narrow.", "The ground state leaves out spin–orbit coupling, which is strong on Ru, and can change or remove the moments, and with them the order and any gap."]}, "run_times": {"this_property": ["r²SCAN single point with electric field gradients (46 atoms, 96 k-points, spin-polarised): 5.2 min on 16 vCPUs (AMD EPYC).", "r²SCAN single point (46 atoms, 96 k-points, spin-polarised): 8.1 min on 16 vCPUs (AMD EPYC).", "Together these used 3.5 vCPU-hours."]}}